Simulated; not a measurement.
{"formula": "Hf2PTe2", "space_group": "R-3m", "property": "optical response and colour of a metal", "method": {"name": "r²SCAN+rVV10", "program": "dft", "known_error": "In our tests on 21 metals, its reflectance near 633 nm missed the measured one by 4 percentage points in the median, but by 19 to 28 in copper, TiN and AuAl₂, and in an earlier test by 38 in VN."}, "notes": ["The spectrum is that of independent particles, without local fields or spin–orbit coupling. The free electrons' damping isn't calculated, but taken as 0.1 eV. The transitions between bands are smeared by 0.1 eV, and their lifetimes, which would smooth peaks and dips, are left out.", "A reflectance is a flat surface's at normal incidence, and the colour is that of its mirror reflection in daylight. They and ε are means over polarisations. The film is free-standing and has that mean ε, and the sunlight is AM1.5G. The sphere is far smaller than the wavelength, and a value for a range is a mean over photon energy. The dip is the lowest clear local minimum from 390 to 750 nm, and its place is only rough.", "Local fields would change ε most for light polarised perpendicular to its layers.", "The lowest plasmon is taken as the first energy at which ε₁ rises through zero with an ε₂ under 2, or under 5 if that zero is sharp. The strongest peak of energy loss can lie far higher. Over 8 eV ε₁ often grazes zero, so the plasmon can be many eV wide, and another zero could have counted. Its energy hasn't been tested against measurement."], "values": {"unscreened_plasma_energy_of_free_electrons_eV": 3.87, "least_unscreened_plasma_energy_over_polarisations_eV": 1.76, "polarisation_of_plasmon_and_onset": "across c", "lowest_plasmon_eV": 18.58, "interband_onset_eV": null, "reflectance_percent": {"450 nm": 41, "550 nm": 35, "633 nm": 32, "650 nm": 31}, "permittivity_at_633_nm": {"ε1": 11, "ε2": 7.0}, "dip_in_reflectance": {"wavelength_nm": 720, "reflectance_percent": 29}, "interband_ε2": {"0.5 eV": 19, "0.75 eV": 14, "1 eV": 5.5, "1.25 eV": 5.1, "1.5 eV": 5.1, "2 eV": 7.1, "3 eV": 10, "5 eV": 8.2}, "colour_CIELAB": {"L*": 66, "a*": -2, "b*": -6, "C*": 6}, "sunlight_absorbed_by_an_opaque_piece_percent": 57, "daylight_through_a_10_nm_film_percent": 39, "width_of_hyperbolic_range_eV": 0.45, "absorption_of_a_small_sphere_in_water_um2_per_um3": {"400 to 700 nm": 9.5, "700 to 1350 nm": 10}, "mean_interband_ε2_from_800_to_2500_nm": 9.1}, "structure": {"cell": {"a": 3.805, "c": 29.564}, "sites": [["Hf", "6c", 0, 0, 0.3814], ["P", "3a", 0, 0, 0], ["Te", "6c", 0, 0, 0.2228]], "relaxed_in": "r²SCAN+rVV10", "starting_structure": "a calculated one, made by putting other elements into a structure from the Materials Project or the Crystallography Open Database and relaxing it with the learned potential PET-OMat"}, "ground_state": {"method": "r²SCAN+rVV10", "program": "dft", "energy_above_hull_meV_per_atom": 0, "magnetic_order": "none"}, "notes_on_the_results": {"notes": ["The free electrons' plasma energy is 3.87 eV (4.6 across c and 1.8 along c). The plasmon is given for light polarised across c, where the crystal conducts best. That polarisation's ε₁ first rises through zero at 1.51 eV, but with an ε₂ of 5.6 that is too damped to count as a plasmon. The lowest zero that is sharp, or has little loss, is the plasmon at 18.58 eV.", "Up to 8 eV, the mean ε₂ of the transitions between bands has local peaks of 20 at 0.6 eV, 14 at 2.7 eV, 18 at 3.6 eV and 8.6 at 6.7 eV. For light polarised across c, the ε₂ of the transitions between bands is already over 1 at 0.3 eV, the lowest energy that is looked at, so no onset is given. A clear window, in which it stays under 1 just above the plasmon, is looked for only where the plasmon lies under 5 eV.", "At 633 nm, by axis, ε is 6.4 + 5.1i across c and 19 + 11i along c. Depending on the polarisation, it reflects 26% across c and 43% along c, a contrast of 17 points.", "Between 0.5 and 5 eV, a small sphere of it in water absorbs with its most prominent peak at 1.45 eV, where its cross-section for each volume is 15 μm² per μm³ and ε is −0.87 + 6.1i for the polarisation that absorbs most. By 5 eV that cross-section has risen further, to 58. The sphere's plasmon needs ε₁ near −3.5 and a small ε₂.", "From 0.69 eV to 1.14 eV the crystal is hyperbolic: ε₁ is negative for one polarisation and positive for another, and in both larger in size than ε₂. The loss matters least at 0.92 eV, where ε is −20 + 11i across c and 12 + 3.0i along c. Its lower end is set by the positive ε₁, and just beyond it ε is 6.4 + 6.4i along c. Its upper end is set by the negative ε₁, and just beyond it ε is −7.2 + 7.3i across c."]}, "run_times": {"this_property": ["r²SCAN+rVV10 single point with independent-particle optics (5 atoms, 578 k-points, 45 empty bands): 32 min on 4 vCPUs (AMD EPYC)."]}}